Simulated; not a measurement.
{"reaction": "[TiF(H₂O)₅]²⁺ + F⁻ ⇌ [TiF₂(H₂O)₄]⁺ + H₂O", "what": "Binding of F⁻, to give Ti(III) with 2 × fluoride, at a net charge of +1", "ligand": {"name": "fluoride", "as_a_neutral_molecule": "HF", "SMILES_without_its_movable_protons,_and_with_its_donors_numbered": "[F-:1]"}, "about": "An equilibrium in water at 25 °C and infinite dilution, of the sort that decides what wet etches, cleans and polishes dissolve and keep in solution. A complex here has one central atom, and is given in its lowest form found, with whatever number of bound waters that has. Ions and ligands are crossed to fill series, so many of these species would really precipitate, polymerise or react further, or form too slowly to be seen, and none of that is considered.", "series": ["Binding of F⁻, to give M(III) with 2 × fluoride, at a net charge of +1", "Binding of L, with a charge of −1, to give Ti(III) with 2 × L, at a net charge of +1", "Binding of F⁻, to give Ti(III) with n × fluoride, at a net charge of +3 − n"], "method": {"solvent": "There are two models of the water, both inside a continuum. The fuller one gives each solute 12 explicit outer waters, beyond any that are bound to its centre. The other has no outer waters. The continuum has no hydrogen bonds, and hydrates small or highly charged ions too weakly, so without outer waters a reaction that neutralises charge is often too favourable by many powers of ten.", "structures": "The learned potential OrbMol-v2, with a cheap continuum and corrections from DFT, searched the number of bound waters, the donors, the protons' places, the shape and the conformation. The lowest forms were then relaxed in B3LYP-D4 by PySCF, in C-PCM water with SMD's radii, with def2-SVP on H to F, def2-TZVP on heavier atoms (less the main groups' f functions), and diffuse functions on N, chalcogens and halogens. They were ranked by their free energy in ωB97M-V, the main method, less 8 kJ/mol for each bound water, which is our estimate of its gain from outer waters. The lowest was given outer waters, as were any close second and any likely form with one or two more bound waters, which may last only among outer ones. The lowest of those was then taken, by that method and the potential's vibrations, or by DFT's own where those were in doubt. It's used in every method. The model with no outer waters uses the form from which that cluster was begun, which needn't be its own lowest. Except under its clusters, a species is described below as it is with no outer waters.", "outer_waters": "The learned potential searched about 250 arrangements of the outer waters on that form, and B3LYP-D4 relaxed the whole of the likeliest cluster in which the solute keeps its protons and ligands. Its vibrations are from one-sided differences of DFT's forces, less the potential's estimate of their anharmonic error. A solute X has the chemical potential of X(H₂O)₁₂, less that of (H₂O)₁₂ at a twelfth of the liquid's concentration. One minimum so stands for the liquid's many arrangements. Bound waters may come off as it relaxes, which leaves more than 12 outer ones, and those further ones are subtracted at water's own chemical potential. The solute's conformation isn't searched again among the waters, so it may keep an inner hydrogen bond that they would really open. A free ligand, or an ion with only water's ligands, usually has the mean of two or three independent searches. Any CCSD(T) value with outer waters is ωB97M-V's, plus what CCSD(T) changes in the reaction without them, in which each proton is for this counted as H₃O⁺ less H₂O. There is none if a species has another form among the waters.", "free_energies": "All methods share the terms for nuclear motion: a rigid rotor with B3LYP-D4's unscaled harmonic vibrations, from differences of its forces, with Grimme's free-rotor entropy for modes under about 100 cm⁻¹. Small imaginary wavenumbers, which waters' nearly free turns often give, count as real. The terms include the spin's multiplicity and the symmetry number, which for a complex and its clusters is that of its donors on the nearest ideal polyhedron, halved if it's chiral and its ligand isn't. A linear complex has the whole molecule's, if that is larger. Other forms, conformers and orbital degeneracy aren't counted. Solutes are at 1 mol/L, and water is the pure liquid.", "stand_ins": "So it searched again, with a closed-shell element standing in for the centre, for the outer waters of [TiF(H₂O)₅]²⁺, and for the outer waters of [TiF₂(H₂O)₄]⁺. DFT relaxed both results with the real element, and the second was taken if it was clearly lower or a new form.", "energies": "Final energies are single points by PySCF, in the def2-TZVPD basis with density fitting, in SMD's continuum of water at 25 °C, with SMD18's radii for Br and I and at least 2 Å for each metal. Elements past Kr have def2's scalar-relativistic core potentials, and there is no other relativity, no spin–orbit coupling and no counterpoise correction. The second continuum is C-PCM, with 1.2 times the van der Waals radii (1.32 Å for H, and at least 2.4 Å for metals) and no surface tensions. The values in a vacuum are on the same structures. There most ions with two or more negative charges don't bind their last electrons, which only the basis holds in. Open shells are unrestricted. Several fillings of the centre's open shell were tried where its levels lie close.", "water": "With outer waters, a water molecule's chemical potential is the step from (H₂O)₁₂ to (H₂O)₁₃, by the means of about 16 searches of each. Without them, it's that of one molecule in the continuum, at 55.34 mol/L.", "properties": "Charges, spins and Wiberg's bond orders are of ωB97M-V's orbitals in SMD, in intrinsic atomic orbitals that are built on the free atoms' Hartree–Fock orbitals. The frontier levels are that calculation's too, where the lowest empty one is often a diffuse state, and the dipole is about the centre of mass.", "tests": "Of 464 species that were searched again with twice the starts, 13 came out over 14 kJ/mol lower with outer waters, which is 2.5 powers of ten in a constant, and 13 as much higher. The largest fall was 25 kJ/mol. Of 925 searches of outer waters on ions that had several, 1 ended over 25 kJ/mol above their middle one, or the lower of two. Such a stray is left out, but wouldn't be noticed in a complex with a ligand, which nearly always has only one. In 189 reactions with no outer waters, ωB97M-V/def2-QZVPPD was 2.9 kJ/mol from the main method on average (4.2% of their free energies' mean size). In 189 reactions with no outer waters, ωB97M-V by Psi4 was 0.9 kJ/mol from the main method on average (1.3% of their free energies' mean size).", "runs": "The runs below include those on rival forms, whose warnings needn't apply to the forms that are used."}, "results": [{"model": "with 12 outer waters", "equation": "[TiF(H₂O)₅]²⁺ + F⁻ ⇌ [TiF₂(H₂O)₄]⁺ + H₂O", "known_error": "Against 553 binding constants that were measured, or follow from measured constants, ωB97M-V's values with 12 outer waters were 2.5 powers of ten off on average (50% of their mean size), with a mean error of +1.8. The other methods' average misses were: PBE0-D3(BJ) 3.3, r²SCAN-D4 2.9, CCSD(T) 2.5 (on 131). Between like-charged cases that differ only in the ion or the ligand, the 2741 changes were off by 67% of their measured mean size, and 92% of the 1754 of a power of ten or more had the right sign. Within one oxidation state, the 2708 changes were off by 67% of their measured mean size, and 92% of the 1736 of a power of ten or more had the right sign. The check of ωB97M-V, whose marks were 2 powers of ten, 50% and 85%, was missed. For the 270 with a ligand that we class, like this one, as binding by one donor, the mean error was +0.3, with a standard deviation of 1.9. For the 137 with this case's charges, the mean error was +1.3, with a standard deviation of 2.0. For the 44 with this ligand, the mean error was +0.1, with a standard deviation of 1.5. Too few have this ion to give an error for those.", "scatter": "Independent searches of one solute's outer waters scatter by about 6 kJ/mol, which here is a standard deviation of about 1.5 in the value.", "log₁₀ K of binding": {"ωB97M-V": 5.4, "PBE0-D3(BJ)": 5.0, "r²SCAN-D4": 5.4}, "agreement": "The 3 methods agree in sign, and span 0.4, or 7% of ωB97M-V's value. They share the structures and the model of the water, whose errors aren't in that spread."}, {"model": "with no outer waters", "equation": "[TiF(H₂O)₅]²⁺ + F⁻ ⇌ [TiF₂(H₂O)₄]⁺ + H₂O", "known_error": "Against 553 binding constants that were measured, or follow from measured constants, ωB97M-V's values with no outer waters were 9.3 powers of ten off on average (185% of their mean size), with a mean error of +9.3. The other methods' average misses were: PBE0-D3(BJ) 10.0, r²SCAN-D4 10.1, LC-ωPBE-D3(BJ) 10.4, CCSD(T) 9.1 (on 188). Between like-charged cases that differ only in the ion or the ligand, the 2741 changes were off by 121% of their measured mean size, and 93% of the 1754 of a power of ten or more had the right sign. Within one oxidation state, the 2708 changes were off by 120% of their measured mean size, and 93% of the 1736 of a power of ten or more had the right sign. The check of ωB97M-V, whose marks were 2 powers of ten, 50% and 85%, was missed. For the 270 with a ligand that we class, like this one, as binding by one donor, the mean error was +6.9, with a standard deviation of 5.1. For the 137 with this case's charges, the mean error was +7.7, with a standard deviation of 4.2. For the 44 with this ligand, the mean error was +14.4, with a standard deviation of 3.7. Too few have this ion to give an error for those.", "log₁₀ K of binding": {"ωB97M-V": 22.3, "PBE0-D3(BJ)": 22.2, "r²SCAN-D4": 23.7, "LC-ωPBE-D3(BJ)": 21.4}, "agreement": "The 4 methods agree in sign, and span 2.3, or 10% of ωB97M-V's value. They share the structures and the model of the water, whose errors aren't in that spread.", "in_another_continuum": {"ωB97M-V in C-PCM": 26.5}}], "free_energy's_parts_kJ_per_mol": {"ωB97M-V energy in a vacuum": -1100.0, "ωB97M-V SMD solvation": 974.6, "B3LYP-D4 nuclear motion, with spin and symmetry": -2.2, "total with no outer waters": -127.6, "ωB97M-V change to the model with outer waters": 96.8, "total with 12 outer waters": -30.7}, "species": [{"species": "[TiF(H₂O)₅]²⁺", "spin": "doublet", "spins_tried": ["doublet"], "ωB97M-V_⟨S²⟩": 0.751, "coordination_number": 6, "shape": "octahedral", "opposite_each_other": ["F and H₂O", "H₂O and H₂O", "H₂O and H₂O"], "bonds_to_the_centre": [{"donor": "F", "B3LYP-D4_lengths_Å": [1.812], "ωB97M-V_bond_orders": [0.81]}, {"donor": "H₂O", "B3LYP-D4_lengths_Å": [2.083, 2.085, 2.1, 2.101, 2.166], "ωB97M-V_bond_orders": [0.38, 0.38, 0.36, 0.36, 0.3]}], "ωB97M-V_charges_e": {"Ti": 1.49, "F": -0.51, "H₂O, on average": 0.21}, "ωB97M-V_spin_on_the_centre": 1.0, "most_positive_proton": {"on": "O", "ωB97M-V_charge_e": 0.448, "B3LYP-D4_bond_length_Å": 0.972}, "ωB97M-V_levels_eV": {"highest filled": -9.443, "lowest empty": 0.315}, "ωB97M-V_dipole_D": 13.45, "ωB97M-V_SMD_solvation_energy_kJ_per_mol": -1026.8, "B3LYP-D4_zero_point_energy_kJ_per_mol": 326.3, "symmetry_number": 4, "searched": {"relaxations by the learned potential": 132, "constitutions ranked by DFT": 6, "forms that DFT began to relax": 6}, "other_forms": [{"form": "[TiF(H₂O)₆]²⁺", "spin": "doublet", "shape": "pentagonal bipyramidal", "donors": {"F": 1, "H₂O": 6}, "free_energy_above_it_with_no_outer_waters_kJ_per_mol": {"ωB97M-V": 28.7, "PBE0-D3(BJ)": 34.7, "r²SCAN-D4": 25.8, "LC-ωPBE-D3(BJ)": 37.0}}], "its_clusters_with_outer_waters": [{"hydrogen_bonds_given_to_the_outer_waters": 10, "hydrogen_bonds_taken_from_them": 0, "ωB97M-V_charge_on_them_e": 0.81, "B3LYP-D4_bonds_to_the_centre_Å": {"F": [1.84], "H₂O": [2.093, 2.107, 2.11, 2.112, 2.116]}, "ωB97M-V_chemical_potential_less_that_with_no_outer_waters_kJ_per_mol": -50.0}]}, {"species": "F⁻", "spin": "singlet", "ωB97M-V_most_negative_donor's_charge_e": -1.0, "ωB97M-V_levels_eV": {"highest filled": -10.196, "lowest empty": 3.901}, "ωB97M-V_dipole_D": 0.0, "ωB97M-V_SMD_solvation_energy_kJ_per_mol": -358.7, "B3LYP-D4_zero_point_energy_kJ_per_mol": 0.0, "symmetry_number": 1, "its_clusters_with_outer_waters": [{"hydrogen_bonds_given_to_the_outer_waters": 0, "hydrogen_bonds_taken_from_them": 5, "ωB97M-V_charge_on_them_e": -0.36, "ωB97M-V_chemical_potential_less_that_with_no_outer_waters_kJ_per_mol": -73.5}, {"hydrogen_bonds_given_to_the_outer_waters": 0, "hydrogen_bonds_taken_from_them": 4, "ωB97M-V_charge_on_them_e": -0.35, "ωB97M-V_chemical_potential_less_that_with_no_outer_waters_kJ_per_mol": -68.4}, {"hydrogen_bonds_given_to_the_outer_waters": 0, "hydrogen_bonds_taken_from_them": 4, "ωB97M-V_charge_on_them_e": -0.33, "ωB97M-V_chemical_potential_less_that_with_no_outer_waters_kJ_per_mol": -70.5}]}, {"species": "[TiF₂(H₂O)₄]⁺", "spin": "doublet", "spins_tried": ["doublet"], "ωB97M-V_⟨S²⟩": 0.751, "coordination_number": 6, "shape": "octahedral", "opposite_each_other": ["F and F", "H₂O and H₂O", "H₂O and H₂O"], "bonds_to_the_centre": [{"donor": "F", "B3LYP-D4_lengths_Å": [1.86, 1.862], "ωB97M-V_bond_orders": [0.67, 0.67]}, {"donor": "H₂O", "B3LYP-D4_lengths_Å": [2.124, 2.15, 2.154, 2.192], "ωB97M-V_bond_orders": [0.34, 0.32, 0.32, 0.29]}], "ωB97M-V_charges_e": {"Ti": 1.47, "F, on average": -0.59, "H₂O, on average": 0.18}, "ωB97M-V_spin_on_the_centre": 1.0, "most_positive_proton": {"on": "O", "ωB97M-V_charge_e": 0.443, "B3LYP-D4_bond_length_Å": 0.972}, "ωB97M-V_levels_eV": {"highest filled": -8.873, "lowest empty": 0.422}, "ωB97M-V_dipole_D": 1.86, "ωB97M-V_SMD_solvation_energy_kJ_per_mol": -380.1, "B3LYP-D4_zero_point_energy_kJ_per_mol": 265.5, "symmetry_number": 8, "searched": {"relaxations by the learned potential": 396, "constitutions ranked by DFT": 19, "forms that DFT began to relax": 13}, "B3LYP-D4_harmonic_wavenumbers_cm⁻¹": "48 69 97 105 109 116 124 142 158 169 176 178 194 254 292 298 315 370 376 391 402 536 557 566 581 601 606 1579 1581 1582 1585 3739 3740 3743 3745 3811 3814 3816 3818", "B3LYP-D4_atoms_Å": "Ti 0.000 0.000 0.000; F 1.851 -0.003 0.186; F -1.840 -0.239 -0.151; O 0.140 -2.179 0.194; O -0.129 2.105 -0.249; O -0.195 0.277 2.127; O 0.187 -0.201 -2.132; H 0.662 -2.532 0.934; H -0.699 -2.670 0.205; H 0.127 2.706 0.470; H 0.161 2.522 -1.078; H -0.467 -0.485 2.666; H -0.710 1.034 2.453; H 0.594 -1.006 -2.493; H 0.545 0.540 -2.649", "its_clusters_with_outer_waters": [{"hydrogen_bonds_given_to_the_outer_waters": 8, "hydrogen_bonds_taken_from_them": 3, "ωB97M-V_charge_on_them_e": 0.46, "B3LYP-D4_bonds_to_the_centre_Å": {"F": [1.848, 1.984], "H₂O": [2.109, 2.118, 2.119, 2.128]}, "ωB97M-V_chemical_potential_less_that_with_no_outer_waters_kJ_per_mol": -33.0}], "the_first_cluster's_B3LYP-D4_atoms_Å": "Ti 0.000 0.000 0.000; F 1.605 -0.377 0.835; F -1.724 0.406 -0.894; O -0.676 -2.009 0.198; O 0.584 1.996 -0.401; O -0.933 0.417 1.845; O 0.789 -0.532 -1.894; H -1.480 -2.119 0.761; H -0.809 -2.472 -0.664; H -0.002 2.763 -0.149; H 0.815 2.117 -1.359; H -1.612 -0.247 2.104; H -1.265 1.325 2.107; H 0.360 -1.305 -2.328; H 0.880 0.226 -2.531; O -4.190 -0.150 0.208; H -4.563 0.648 0.612; H -3.344 0.140 -0.191; O -1.241 2.713 -4.245; H -1.795 2.807 -3.438; H -1.593 1.907 -4.693; O -2.625 2.793 -1.814; H -2.359 1.907 -1.481; H -3.594 2.793 -1.812; O -2.159 0.360 -5.372; H -2.978 0.469 -5.879; H -2.422 -0.139 -4.562; O -2.723 -0.974 -3.022; H -3.654 -1.175 -2.836; H -2.415 -0.432 -2.263; O -0.747 -2.737 -2.422; H -1.553 -2.285 -2.769; H -0.648 -3.564 -2.917; O 3.360 2.542 -4.367; H 3.430 3.487 -4.574; H 3.452 2.099 -5.226; O -1.122 3.985 0.142; H -1.760 3.745 -0.570; H -0.833 4.915 -0.020; O -2.731 -1.664 1.923; H -3.178 -2.210 2.586; H -3.434 -1.202 1.401; O 1.032 1.844 -3.057; H 0.242 2.188 -3.552; H 1.837 2.121 -3.553; O -0.233 6.557 -0.221; H -0.913 7.228 -0.053; H 0.066 6.736 -1.127; O -1.715 2.858 2.519; H -1.569 3.366 1.680; H -2.664 2.932 2.705"}], "run_times": ["a search by a learned potential (OrbMol-v2, with a cheap continuum), with single points and forces by B3LYP-D4 in C-PCM water in PySCF, 3 runs (15 to 20 atoms): 184 to 305 s each on 8 vCPUs (AMD EPYC).", "relaxation of the likeliest forms by B3LYP-D4 in C-PCM water, in PySCF, 3 runs (15 to 20 atoms): 653 to 841 s each on 8 vCPUs (AMD EPYC).", "a search by a learned potential (OrbMol-v2, with a cheap continuum), with single points by B3LYP-D4 in C-PCM water in PySCF, 2 runs (3 to 18 atoms): 18 to 128 s each on 8 vCPUs (AMD EPYC, Intel Xeon).", "relaxation of the likeliest forms by B3LYP-D4 in C-PCM water, in PySCF (3 atoms): 17 s on 4 vCPUs (AMD EPYC).", "vibrations by B3LYP-D4 in C-PCM water, in PySCF (3 atoms): 5 s on 4 vCPUs (AMD EPYC).", "def2-TZVPD single points in PySCF, in four functionals in SMD water, and in ωB97M-V also in C-PCM and a vacuum, 12 runs (1 to 20 atoms): 8 to 637 s each on 4 vCPUs (AMD EPYC).", "vibrations by B3LYP-D4 in C-PCM water, in PySCF, 3 runs (15 to 20 atoms): 167 to 352 s each on 16 vCPUs (AMD EPYC).", "a search of outer waters by a learned potential (OrbMol-v2, with a cheap continuum), 5 runs (37 to 53 atoms): 409 to 1,272 s each on 32 vCPUs (AMD EPYC, Intel Xeon).", "relaxation with outer waters by B3LYP-D4 in C-PCM water, in PySCF, 7 runs (37 to 53 atoms): 219 to 1,548 s each on 16 vCPUs (AMD EPYC).", "a search of outer waters by a learned potential (OrbMol-v2, with a cheap continuum), with a closed-shell stand-in for the centre, 2 runs (51 to 53 atoms): 1,116 to 1,324 s each on 32 vCPUs (AMD EPYC).", "vibrations with outer waters by B3LYP-D4 in C-PCM water, in PySCF, 9 runs (37 to 53 atoms): 590 to 1,973 s each on 32 vCPUs (AMD EPYC, Intel Xeon).", "def2-TZVPD single points in PySCF, in three functionals in SMD water, 2 runs (51 to 53 atoms): 1,319 to 1,430 s each on 16 vCPUs (AMD EPYC).", "single point by B3LYP-D4 in C-PCM water, in PySCF (1 atoms): 10 s on 4 vCPUs (AMD EPYC).", "def2-TZVPD single points in PySCF, in three functionals in SMD water, 3 runs (37 atoms): 510 to 528 s each on 8 vCPUs (AMD EPYC)."]}